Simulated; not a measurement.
{"formula": "MgSnF4", "space_group": "C2/c", "property": "Mössbauer parameters", "of": {"nucleus": "119Sn"}, "method": {"name": "r²SCAN", "program": "dft", "known_error": "In our tests its isomer shifts missed 27 measured ones by 0.12 mm/s on average, and its splittings were typically a quarter off, and too large for tin(II)."}, "notes": ["The parameters are for atoms at rest. Velocities are for the γ ray of 23.87 keV. The splitting has the sign of eQVzz, for the excited level's tabulated quadrupole moment Q of −132 mb (Stone, IAEA, INDC(NDS)-0833, 2021).", "The isomer shift is against CaSnO₃ or SnO₂, from the density at the nucleus by a straight line that is fitted to the measured shifts of 27 sites. How well it ranks similar crystals hasn't been tested.", "Spin–orbit coupling is left out, which can move the gradients at and beside Sn. In our tests it moved some heavy elements' by next to nothing, and Bi's in Bi₂Se₃ by over half.", "The remaining notes are on the crystal's structure and ground state.", "The gap of a halide in r²SCAN is typically 25 to 35% too narrow, by our tests."], "caution": "The crystal's structure or ground state is in some doubt; see the notes after the results.", "structure": {"cell": {"a": 11.641, "b": 5.588, "c": 5.428, "beta": 109.65}, "sites": [["Mg", "4e", 0, 0.1736, 0.25], ["Sn", "4c", 0.25, 0.25, 0], ["F", "8f", 0.1007, 0.0724, 0.6237], ["F", "8f", 0.1268, 0.399, 0.2451]], "relaxed_in": "r²SCAN", "starting_structure": "a calculated one from the Alexandria database"}, "values": {"sites": {"Sn": {"isomer_shift_mm_per_s": 4.68, "quadrupole_splitting_mm_per_s": -0.57, "Vzz_1e21_V_per_m2": 6.42, "asymmetry": 0.7, "Vzz_axis": "at 76° to its shortest bond (to F)"}}}, "ground_state": {"method": "r²SCAN", "program": "dft", "energy_above_hull_meV_per_atom": 133, "magnetic_order": "none"}, "notes_on_the_results": {"notes": ["By Löwdin's projections, Sn's valence shell holds 1.92 s and 0.92 p electrons, of which the p orbital along the axis of Vzz holds 0.28 electrons, and the two across it 0.32 each on average. These counts move charge from anions to cations, so they compare only between sites with like neighbours, and to about 0.03 electron. In our tests an imbalance of under 0.2 electron followed the gradient poorly. In a few test crystals an s electron was worth about +3.6 mm/s of shift, and a p electron −0.4.", "The remaining notes are on the crystal's structure and ground state.", "Another structure of this formula, one from Alexandria in space group P-1, lies 105 meV per atom below the crystal."]}, "run_times": {"this_property": ["r²SCAN single point with electric field gradients (12 atoms, 216 k-points): 12 s on 4 vCPUs (AMD EPYC).", "r²SCAN single point (12 atoms, 216 k-points): 19 s on 4 vCPUs (AMD EPYC).", "Together these used 2.1 vCPU-minutes."]}}